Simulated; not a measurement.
{"property": "adsorption energy", "adsorbate": "EtOH", "adsorbate_name": "ethanol", "adsorbate_formula": "C2H6O", "surface": "TiN(111), with a full layer of O in the places of the next N, and H on one O in three", "series": ["Adsorption of water and the alcohols, ROH, on TiN(111), with a full layer of O in the places of the next N, and H on one O in three, changing the group R", "Adsorption of ethyl compounds, EtX, on TiN(111), with a full layer of O in the places of the next N, and H on one O in three, changing the head group X", "Adsorption of EtOH on the metals, nitrides and oxides that meet in selective deposition, changing the surface", "Adsorption of EtOH on TiN(111), changing how the surface is ended"], "definition": "The energy of the slab with one adsorbate, less those of the relaxed clean slab and the free adsorbate, so that a negative one means binding. It has no zero-point, thermal or spin–orbit term.", "method": "Plane-wave PAW DFT, with a dipole correction and Gaussian smearing of 0.2 eV, extrapolated to none. r²SCAN+rVV10 relaxed the slabs at a cutoff of 570 eV with a shifted 2×2 mesh, and their energies are single points with a shifted 3×3 mesh. rev-vdW-DF2 and vdW-DF2 each relaxed the lowest structure and its references again, with no search of its own (so a looser form may be lower in it) and with the slab scaled to its own lattice, at 510 eV (570 for vdW-DF2). The free adsorbate is in a box, at Γ with 0.01 eV of smearing, relaxed from a conformer that the learned potential OrbMol chose. The DFT code's cutoffs are the middle of a smooth edge, and its single points have its search for lower electronic states. The slab's runs have no spin.", "slab": "The slab was cut from the bulk crystal, with 7 atomic layers, of which 4 are Ti. The lowest 3 are held at the bulk's places. A held layer of O covers its back. Its cell has 48 Ti, 36 N, 24 O and 4 H, and one adsorbate on one side, which is 1.08 per nm².", "search": "The learned potential PET-MAD with D3 and another learned potential proposed poses from 240 starts and 48 further moves. DFT took a few steps in 10 trials, and went on to relax 4. The search was for the whole molecule, and didn't look for its reactions, whose products may lie much lower. Starts were put in contact, so a barrier may lie between the gas and a structure here.", "known_errors": "This sort of face wasn't checked against measurements. On others r²SCAN+rVV10 mostly bound small adsorbates too strongly, with mean errors of 23% for atoms, radicals and CO on bare metals, 31% for other molecules there and 41% on bare conducting compounds. Against the RPA on its own structures, on Cu, Ru, Mo and TiN, r²SCAN+rVV10 bound molecules more strongly by 0.42 eV on average (44%, in 38 cases), and atoms and radicals by 0.45 eV (12%, in 17). rev-vdW-DF2 did so by 21% and 13%. In 70 random cases, two searches that were at least as thorough as this one differed by over 0.05 eV in five (by up to 1.2 eV, or about 50%), and in a sixth only one of them found a minimum with the molecule whole. So a lower structure is missed in a few per cent or more. In 25 cases, 1.3 to 2 times the area moved the energy by 0.02 eV on average (1%), and 0.19 at most. On ten metallic faces two more held layers moved CO's and O's energies by 0.06 eV on average (2%), and by 0.13 at most.", "notes": ["The full, ordered layer is an idealised ending."], "adsorption_energy_eV": {"r²SCAN+rVV10": -0.79, "rev-vdW-DF2": -0.74, "vdW-DF2": -0.67}, "agreement": "The 3 functionals agree on the sign. They span 0.12 eV, or 15% of r²SCAN+rVV10's value.", "log10_of_the_desorption_rate_per_s": {"about": "Only an estimate, which takes the binding energy for the barrier. Its prefactor of 1e16 per second is assumed, and could be off by two or three powers of ten. Each 0.1 eV of error in the energy is about another, and r²SCAN+rVV10 mostly binds too strongly, so the true rate is probably higher, and may lie outside the range. A reaction may come first.", "150 °C": {"r²SCAN+rVV10": 7, "range_over_the_functionals": [7, 8]}, "300 °C": {"r²SCAN+rVV10": 9, "range_over_the_functionals": [9, 10]}}, "in_r²SCAN+rVV10": {"geometry": {"about": "A bond here is a distance within 0.4 Å of the sum of two covalent radii, or 0.3 Å with H.", "binding": "No atom of it is within bonding distance of the surface. It donates 1 hydrogen bond and accepts 1 hydrogen bond.", "hydrogen_bonds_ang": [{"surface O–H···O": 1.63}, {"adsorbate O–H···O": 1.89}], "height_of_its_lowest_O_over_the_outermost_O_ang": 2.25, "its_most_changed_bonds_free_and_adsorbed_ang": {"O–H": [[0.96, 0.976]], "C–O": [[1.426, 1.439]]}, "largest_move_in_the_slab_but_for_H_ang": {"Ti": 0.04}, "shortest_distance_to_its_periodic_images_ang": 7.13}, "parts_of_the_energy_eV": {"straining_the_slab": 0.11, "straining_the_adsorbate": 0.04, "joining_the_two_in_those_shapes": -0.94}, "rVV10's_term_within_the_whole_eV": -0.24, "bader_charges_e": {"net_on_the_adsorbate's_atoms": 0.03, "at_its_closest_bonds_before_and_after": {"surface H (which had bonds to 1 O)": [0.61, 0.65], "adsorbate O (which had bonds to 1 C and 1 H)": [-1.11, -1.16], "adsorbate H (which had bonds to 1 O)": [0.56, 0.61], "surface O (which had bonds to 3 Ti)": [-1.23, -1.26]}}, "dipole_of_the_free_adsorbate_debye": 1.54, "work_function_clean_and_covered_eV": [3.53, 3.55], "d_band_centre_of_the_clean_site_from_the_fermi_level_eV": {"Ti": 0.76}, "other_relaxed_structures": [{"binding": "No atom of it is within bonding distance of the surface. It accepts 1 hydrogen bond.", "energy_from_the_same_zero_eV": -0.75}], "structure": {"about": "In Å, from the slab's nearest atom, with z along the outward normal.", "cell_ang": [[10.347, 0.0, 0.0], [-5.174, 8.961, 0.0], [0.0, 0.0, 31.0]], "adsorbate": ["C -0.79 -1.70 2.16", "C -1.69 -0.52 1.91", "O -0.93 0.50 1.24", "H 0.09 -1.40 2.74", "H -0.45 -2.14 1.22", "H -1.32 -2.47 2.73", "H -2.53 -0.82 1.27", "H -2.08 -0.11 2.85", "H -1.54 1.00 0.66"], "nearest_atoms_of_the_slab": ["H 0.00 0.00 0.00", "O -2.32 1.36 -1.02", "O -2.32 -1.62 -1.05", "O 0.26 -3.12 -1.05", "O 0.26 -0.12 -0.96", "H -4.96 -0.13 0.03", "Ti -1.52 -0.14 -2.11", "O 0.26 2.85 -1.05", "Ti -1.42 2.79 -2.08", "O -4.91 -0.13 -0.94", "H -2.33 -4.62 0.02", "H -2.32 4.36 0.02", "Ti -1.42 -3.04 -2.07", "Ti 1.16 -1.67 -2.05", "Ti -4.00 1.43 -2.06", "Ti -4.01 -1.69 -2.07", "O -2.33 -4.61 -0.94", "O -2.32 4.35 -0.94", "Ti 1.17 1.42 -2.05"]}}, "as_the_other_functionals_relaxed_it": {"rev-vdW-DF2": {"lattice_longer_by_percent": 0.1, "distance_from_its_H_to_Ti_ang": 3.0}, "vdW-DF2": {"lattice_longer_by_percent": 2.5, "distance_from_its_H_to_Ti_ang": 3.18}}, "orbital_levels_from_the_vacuum_eV": {"about": "An empty level within 1.2 eV of the vacuum is left out.", "r²SCAN+rVV10": {"free_adsorbate": {"highest_filled": -6.51}}}, "runs_below": "They are those on the slab with its adsorbate, and any that ran out of memory. The references' had like inputs, and are left out with their warnings. The first steps were stopped after six on purpose, which the DFT code can call a failure.", "run_times": ["relaxations with a learned potential, and not DFT (121 atoms): 47 s on one shared H100.", "search for poses with the learned potential PET-MAD-S 1.6.0 and D3 (121 atoms): 828 s on 16 vCPUs (Intel Xeon).", "r²SCAN+rVV10 first steps from several poses in the DFT code, 3 runs (121 atoms): 405 to 1,140 s each on 8 vCPUs (AMD EPYC, Intel Xeon).", "r²SCAN+rVV10 relaxation, 4 runs (121 atoms): 76 to 647 s each on 8 vCPUs (AMD EPYC).", "run in the DFT code that needed more memory, 2 runs: 444 to 691 s each on 8 vCPUs (AMD EPYC).", "r²SCAN+rVV10 single point (121 atoms): 299 s on 16 vCPUs (AMD EPYC).", "r²SCAN+rVV10 single point, 2 runs (121 atoms): 421 to 438 s each on 8 vCPUs (AMD EPYC).", "rev-vdW-DF2 relaxation (121 atoms): 277 s on 8 vCPUs (AMD EPYC).", "rev-vdW-DF2 single point (121 atoms): 139 s on 8 vCPUs (AMD EPYC).", "vdW-DF2 relaxation (121 atoms): 876 s on 8 vCPUs (Intel Xeon).", "vdW-DF2 single point (121 atoms): 99 s on 16 vCPUs (AMD EPYC)."]}